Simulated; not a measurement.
{"formula": "AcGeSbO6", "space_group": "P-31c", "property": "spin–orbit splittings at the band edges", "method": {"name": "r²SCAN with spin–orbit coupling", "program": "dft", "known_error": "In our tests on 11 semiconductors with no atom heavier than tellurium, r²SCAN's split-off energies were typically 5% under the measured ones (in Carrier and Wei, arXiv:cond-mat/0403409), while its gaps are usually too narrow, and its spin splittings have had only one test against measurement (Sakano et al., arXiv:1205.3005)."}, "notes": ["The bands, and so the gap, were made self-consistent with spin–orbit coupling, with no atom moved.", "The crystal has an inversion, which with time reversal keeps every level twofold, so no band's spins are split.", "Coordinates of k are in the reciprocal axes of the conventional cell.", "The remaining notes are on the crystal's structure and ground state.", "The gap in r²SCAN is typically 20 to 30% too narrow, by our tests."], "structure": {"cell": {"a": 5.156, "c": 10.843}, "sites": [["Ac", "2b", 0, 0, 0], ["Ge", "2c", "1/3", "2/3", 0.25], ["Sb", "2d", "2/3", "1/3", 0.25], ["O", "12i", 0.0115, 0.3864, 0.1492]], "relaxed_in": "r²SCAN", "starting_structure": "a calculated one from the Alexandria database"}, "values": {"r²SCAN_gap_without_the_coupling_eV": 4.14, "r²SCAN_gap_with_the_coupling_eV": 4.11, "valence_top_at": "near k = (0.24, −0.02, 0.02)", "conduction_bottom_at": "Γ", "valence_spin_splitting_meV": 0, "valence_spin_splitting_coefficient_α_eV_Å": 0, "conduction_spin_splitting_meV": 0, "conduction_spin_splitting_coefficient_α_eV_Å": 0}, "ground_state": {"method": "r²SCAN", "program": "dft", "energy_above_hull_meV_per_atom": 0, "magnetic_order": "none"}, "notes_on_the_results": {"notes": ["Without the coupling, neither edge is a threefold level that lies clear of the other bands, so no split-off energy is given."]}, "run_times": {"this_property": ["r²SCAN+SOC single point with band energies (18 atoms, 48 k-points, with a search for the band edges over many further k-points): 3.0 min on 16 vCPUs (AMD EPYC)."]}}